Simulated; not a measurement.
{"formula": "Co3Pt", "space_group": "P6_3/mmc", "property": "electric field gradients and quadrupole couplings", "method": {"name": "r²SCAN", "program": "our DFT code", "known_error": "In our tests on 74 crystals, none a known magnet or with a U, 83 quadrupole couplings lay typically 10% from the measured ones, but small ones can be far off, and in four salts with nearly degenerate d orbitals Fe's Mössbauer splittings were mostly 1.6 to 3 times too large."}, "notes": ["The gradients are for atoms at rest. Vzz is the tensor's principal value of largest size. A coupling is the size of eQVzz/h, for the isotope's tabulated quadrupole moment Q (Stone, IAEA, INDC(NDS)-0833, 2021). The gradients are calculated with harder PAW data than usual, which can change the gradients at elements other than Pt by about a tenth.", "Spin–orbit coupling is left out, which can move the gradients at and beside Pt. In our tests it moved some heavy elements' by next to nothing, and Bi's in Bi₂Se₃ by over half.", "The gradient at Pt is what is left of large parts that cancel. In our repeats of gradients over 0.3 × 10²¹ V/m² that passed our other checks, our DFT code's and VASP's sizes differed by over a quarter at 3 of 36 sites of Pd and 12 of 55 of Pt.", "The gradients are those of the magnetic state, whose order, uneven filling of the orbitals or slight distortion can give a site a gradient or an asymmetry that the structure's symmetry forbids. Where it makes a site's atoms differ, the largest is given. An NQR line leaves out the hyperfine field of that order, which would split it.", "The remaining notes are on the crystal's structure and ground state.", "r²SCAN can give a metal moments that are too large, or that the real one lacks, and can choose the wrong order."], "caution": "Some of these results are doubtful; see the notes after them.", "values": {"sites": {"Co": {"Vzz_1e21_V_per_m2": 1.3, "asymmetry": 0.03, "isotope": "59Co", "quadrupole_coupling_size_MHz": 13.2, "highest_NQR_line_MHz": 2.82}}}, "structure": {"cell": {"a": 5.194, "c": 4.108}, "sites": [["Co", "6h", 0.8433, 0.6866, 0.25], ["Pt", "2c", "1/3", "2/3", 0.25]], "relaxed_in": "r²SCAN", "starting_structure": "a calculated one from the Materials Project"}, "ground_state": {"method": "r²SCAN", "program": "our DFT code", "energy_above_hull_meV_per_atom": 0, "magnetic_order": "ferromagnetic"}, "notes_on_the_results": {"notes": ["At Pt, a coarser mesh of k-points changes the gradient by 22%.", "By Löwdin's projections, Pt's d orbitals hold 9.08 electrons, and dxy + dx²−y² − (dxz + dyz)/2 − dz² is −0.02, with z along the axis of Vzz. These counts move charge from anions to cations, so they compare only between sites with like neighbours, and to about 0.03 electron. A positive imbalance makes Vzz more positive, but uneven p orbitals, which aren't counted, often outweigh it.", "At Co, a coarser mesh of k-points may change the gradient by up to a quarter, or by 0.04 × 10²¹ V/m² where it is small."]}, "run_times": {"this_property": ["Our DFT code, r²SCAN single point with electric field gradients, 2 runs (8 atoms, spin-polarised, 800 eV cutoff): 46 s (2,304 k-points) and 91 s (5,120 k-points) on 16 vCPUs (AMD EPYC).", "Our DFT code, r²SCAN single point (8 atoms, 1,200 k-points, spin-polarised): 71 s on 4 vCPUs (AMD EPYC).", "Together these used 41 vCPU-minutes."]}}